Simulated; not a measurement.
{"formula": "LaYPd2Ga2", "space_group": "P-3m1", "property": "orbital make-up of the electronic states", "method": {"name": "r²SCAN, with Löwdin's projections of the states", "program": "our DFT code", "known_error": "In our tests on 61 crystals, our DFT code and VASP agreed within 0.05 eV on a centre and 1 point on a share nine times in ten, but another choice of orbitals often changes a share by 10 to 60% of itself, and typically moves a centre by 0.1 eV, or by 0.3 for an early metal's d and 0.7 for a metal's p."}, "notes": ["Our DFT code projects the states on free atoms' orbitals, made orthogonal by Löwdin's method, and our own script averages over energy, so counts and shares are approximate.", "A shell's centre is the mean energy of the middle 80% of its filled states, over all its element's atoms, and its marks are the means around their 10% and 90% points. Its count includes its share of the bonds, so a formally empty shell has one too.", "Energies are from the Fermi level, and states are counted down to −12 eV, or −17 for La 5d, Y 4d, Ga 4s and Ga 4p. A shell may have gaps between its marks, so its centre is a mean and needn't be a level. Weight in a distant band can pull a mark far out, and the centre too.", "Densities of states are of both spins, and are converged to about 5%, except beside narrow peaks and in dips. Those at the Fermi level are averaged over about 0.1 eV, so beside a steep edge they take in its tail.", "The rest of the states lies in shells that aren't named, such as most elements' outer s, or in no orbital, as between the atoms. Most metals' empty p shells aren't projected on, so their neighbours' counts and shares take in part of that weight.", "The d shells of La and Y are wide enough to take in part of the neighbours' states, so their weight in the filled states and at the Fermi level can be too high.", "The f shell of La is empty in the free atom, so its count is mixed in from other states, and its weight in the filled states and at the Fermi level depends much on the projection."], "structure": {"cell": {"a": 4.497, "c": 7.313}, "sites": [["La", "1a", 0, 0, 0], ["Y", "1b", 0, 0, 0.5], ["Pd", "2d", "1/3", "2/3", 0.2807], ["Ga", "2d", "1/3", "2/3", 0.7205]], "relaxed_in": "r²SCAN", "starting_structure": "a calculated one from the Alexandria database"}, "values": {"filled_shells": {"La 5d": {"electrons_per_atom": 2.0, "centre_eV": -2.21, "lower_mark_eV": -5.9, "upper_mark_eV": -0.3}, "La 4f": {"electrons_per_atom": 0.2, "centre_eV": -1.53, "lower_mark_eV": -4.1, "upper_mark_eV": -0.1}, "Y 4d": {"electrons_per_atom": 2.0, "centre_eV": -2.55, "lower_mark_eV": -6.4, "upper_mark_eV": -0.3}, "Pd 4d": {"electrons_per_atom": 9.2, "centre_eV": -3.32, "lower_mark_eV": -4.2, "upper_mark_eV": -2.4}, "Ga 4s": {"electrons_per_atom": 1.2, "centre_eV": -6.38, "lower_mark_eV": -7.5, "upper_mark_eV": -2.0}, "Ga 4p": {"electrons_per_atom": 2.2, "centre_eV": -2.12, "lower_mark_eV": -4.2, "upper_mark_eV": -0.2}}, "states_at_the_fermi_level_per_eV_per_atom": 0.82, "mean_states_per_eV_per_atom_in_ranges_from_the_fermi_level": {"−1.5 to 0 eV": 0.55, "−0.3 to 0 eV": 0.68, "0 to 0.3 eV": 0.81, "0 to 1.5 eV": 0.64}, "shares_at_the_fermi_level_percent": {"Ga 4p": 45, "La 5d": 18, "Y 4d": 16, "Pd 4d": 10, "La 4f": 3, "Ga 4s": 1, "the rest": 7}, "states_at_the_fermi_level_per_eV_per_atom_of_its_element": {"La 5d": 0.89, "La 4f": 0.14, "Y 4d": 0.81, "Pd 4d": 0.25, "Ga 4s": 0.025, "Ga 4p": 1.12}}, "ground_state": {"method": "r²SCAN", "program": "our DFT code", "energy_above_hull_meV_per_atom": 32, "magnetic_order": "none"}, "notes_on_the_results": {"notes": ["Within 1.5 eV of the Fermi level the density of states, per eV and atom and averaged over about 0.1 eV, is highest (0.82) at the Fermi level. It stays above half of that from −1.13 to +0.58 eV. Within 1.5 eV of the Fermi level it is lowest (0.29) at the lower end of that range."]}, "run_times": {"this_property": ["Our DFT code, r²SCAN single point with density of states (6 atoms, 405 k-points, 2,601-point k-mesh for the density of states): 15 s on 16 vCPUs (AMD EPYC)."]}}